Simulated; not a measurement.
{"formula": "Fe5Si3", "space_group": "I4/mcm", "property": "relaxed structure and formation energy", "method": {"name": "r²SCAN", "program": "dft", "known_error": "On magnetic metals in our tests, it missed measured formation enthalpies by 0.08 eV per atom and volumes by 2% on average. Its competing phases and elements may have used any of our builds. Put on one zero, their energies agreed within 0.13 meV per atom in nine of ten, but about one magnetic run in fifty ended in another state."}, "notes": ["A learned potential took the relaxation's first steps, and DFT finished it. No distortion of lower symmetry was looked for, except any that an order of spins or orbitals brings, so the crystal may be unstable against one.", "The hull is built from a list of measured and predicted phases of these elements, in the same method. Most of those were relaxed by a learned potential and then loosely by DFT, which in a few left the potential's cell as it was.", "In our tests the cohesive energies of 22 transition metals missed by 0.4 eV per atom on average, and a compound carries its elements' errors in proportion.", "The states at the Fermi level are averaged over about 0.1 eV.", "A label such as Fe1 counts that element's sites, in the structure's order.", "The formation energy is relative to ferromagnetic bcc Fe and diamond Si.", "r²SCAN puts the magnetic metals Cr, Fe and Co too low in energy beside many of their compounds, so one that has been made can seem unstable, most of all where that element is among its competing phases. In our tests, the formation energies of CoSb, Co₂P, Zr₂Co, HfCo₂, FeGe, FeSi and Cr₃Si lay about 0.1 to 0.2 eV per atom above measured ones, but those of Pt's alloys with Cr or Fe (CrPt₃, FePt, FePt₃ and Fe₃Pt) lay about as far below.", "r²SCAN can give a metal moments that are too large, or that the real one lacks, and can choose the wrong order."], "structure": {"cell": {"a": 8.871, "c": 4.603}, "sites": [["Fe", "4b", 0, 0.5, 0.25], ["Fe", "16k", 0.0753, 0.2216, 0], ["Si", "4a", 0, 0, 0.25], ["Si", "8h", 0.1651, 0.6651, 0]], "relaxed_in": "r²SCAN", "before_relaxation": {"source": "a calculated one from the Alexandria database", "space_group": "I4/mcm", "cell": {"a": 8.851, "c": 4.613}, "sites": [["Fe", "4b", 0, 0.5, 0.25], ["Fe", "16k", 0.076, 0.2216, 0], ["Si", "4a", 0, 0, 0.25], ["Si", "8h", 0.1652, 0.6652, 0]]}}, "values": {"formation_energy_eV_per_atom": -0.238, "energy_above_hull_meV_per_atom": 9, "cohesive_energy_eV_per_atom": 4.9, "band_gap_eV": 0.0, "states_at_fermi_level_per_eV_per_atom": 0.37, "unenhanced_sommerfeld_coefficient_mJ_per_K2_per_mol_of_atoms": 0.88, "density_g_per_cm3": 6.67, "volume_Å3_per_atom": 11.32, "magnetic_order": "antiferromagnetic", "kind_of_order_is_decided_in_this_method": true, "net_moment_μB_per_formula_unit": 0.0, "dimensions_of_bonding": 3, "is_polar": false, "nearest_neighbours_Å": {"Fe–Fe": 2.3, "Si–Si": 2.3, "Fe–Si": 2.36}, "neighbours": {"Fe1": "10 Fe (2 at 2.30 and 8 at 2.81 Å) and 4 Si at 2.37 Å", "Fe2": "6 Si (2 at 2.36, 2 at 2.37 and 2 at 2.63 Å) and 9 Fe at 2.55 to 2.94 Å", "Si1": "2 Si at 2.30 Å and 8 Fe at 2.37 Å", "Si2": "10 Fe (4 at 2.36, 2 at 2.37 and 4 at 2.63 Å)"}, "lowest_mixture_of_other_formulas": [{"formula": "Fe3Si", "space_group": "Pm-3n", "share_of_atoms": 0.5, "formation_energy_eV_per_atom": -0.217, "structure_is_from": "our own calculations"}, {"formula": "FeSi", "space_group": "P2_13", "share_of_atoms": 0.5, "formation_energy_eV_per_atom": -0.276, "structure_is_from": "the Materials Project"}], "energy_above_that_mixture_meV_per_atom": 9}, "measured": ["Measured on Fe5Si3 (P63/mcm): band gap 0 eV (metallic, no gap).", "Measured on Fe5Si3 (hexagonal, P63/mcm): density 6.55 g/cm³.", "Measured on Fe5Si3 (Mn5Si3 type, P63/mcm): density 6.46 g/cm³.", "Measured on Fe5Si3 (P63/mcm): formation enthalpy -245 kJ/mol (298 K).", "Measured on Fe5Si3 (P63/mcm): formation enthalpy -245 kJ/mol, or -0.317 eV/atom (298 K).", "Measured on Fe5Si3 (D8_8 (Mn5Si3 type), P63/mcm): saturation moment per atom 0.606 μB (0 K).", "Measured on Fe5Si3 (P63/mcm): volume 11.58 Å³/atom (diffraction)."], "notes_on_the_results": {"notes": ["The Fe₃Si in the mixture lies 15 meV per atom below a measured form, which is in space group Fm-3m (COD 9015475).", "Another structure of this formula, a measured one (COD 9009219) in space group P6_3/mcm, lies 2 meV per atom below the crystal, which counts as a tie, and has nearly the same volume."]}, "run_times": {"relaxation_and_ground_state": ["The learned potential PET-OMat, first guess at the structure, which DFT may not use (16 atoms): 7 s on 4 vCPUs (AMD EPYC).", "r²SCAN single point, 9 runs (16 atoms): from 8 s (160 k-points, light settings) to 42 s (160 k-points, spin-polarised, light settings) on 4 vCPUs, summing to 3.7 min.", "r²SCAN single point, 14 runs (spin-polarised): from 9 s (32 atoms, 80 k-points, light settings) to 34 s (32 atoms, 324 k-points) on 16 vCPUs (AMD EPYC), summing to 3.6 min.", "r²SCAN relaxation, 4 runs (spin-polarised): from 13 s (16 atoms, 256 k-points, 6 steps) to 36 s (32 atoms, 108 k-points, 5 steps) on 16 vCPUs (AMD EPYC), summing to 92 s.", "r²SCAN single point with band energies (32 atoms, 324 k-points, bands at 124 k-points, spin-polarised): 57 s on 16 vCPUs (AMD EPYC).", "Together these used 1.9 vCPU-hours."]}}